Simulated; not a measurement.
{"series": "Single impacts of H on a free sheet of graphene, along the normal, aimed at a point 0.1 Å from the highest C atom", "what_changes": "the impact's energy", "about": "These values are gathered from the members' own records, and the series may have further members that aren't given here. A pair of members is compared in the methods that have both. The methods disagree on it if two put it in opposite orders, each by more than any stated margin, and it's otherwise too close to tell if one is within that margin. Signs are counted likewise. A percentage is null where the mean size is within the margin. Agreement between methods doesn't show that they're right.", "quantities": [{"quantity": "the projectile's greatest depth beneath the host's highest atom, in Å", "methods_and_checks": ["Each value is from one trajectory of a neutral atom into a slab at rest, by Born–Oppenheimer dynamics in VASP in the functional that is named. It hasn't been checked against measurements."], "members": [{"member": "5 eV", "note": "Its own record lists a doubt.", "r²SCAN": -0.74}, {"member": "25 eV", "note": "Its own record lists a doubt.", "r²SCAN": -0.49}]}, {"quantity": "the greatest kinetic energy of any of the slab's atoms, in eV", "methods_and_checks": ["Each value is from one trajectory of a neutral atom into a slab at rest, by Born–Oppenheimer dynamics in VASP in the functional that is named. It hasn't been checked against measurements."], "members": [{"member": "5 eV", "note": "Its own record lists a doubt.", "r²SCAN": 0.66}, {"member": "25 eV", "note": "Its own record lists a doubt.", "r²SCAN": 5.62}]}, {"quantity": "the potential energy at the step with the greatest force on the projectile, in eV", "methods_and_checks": ["Single points in VASP on structures from one r²SCAN trajectory for each member, counted from the slab at rest and the projectile far away. All the methods share those structures, and what an impact leaves is partly chance, so their agreement doesn't make a jump between members a trend. No such energy has been checked against a measurement."], "members": [{"member": "5 eV", "note": "Its own record lists a doubt.", "r²SCAN": 4.63, "r²SCAN+rVV10": 4.62, "PBEsol": 4.56, "RPBE": 4.85}, {"member": "25 eV", "note": "Its own record lists a doubt.", "r²SCAN": 22.35, "r²SCAN+rVV10": 22.34, "PBEsol": 22.32, "RPBE": 22.59}], "agreement": {"margin": 0.2, "all methods": {"on_each_member's_sign": {"agree": 2, "disagree": 0}, "on_each_pair's_order": {"agree": 1, "disagree": 0}}, "r²SCAN+rVV10 against r²SCAN": {"on_each_member's_sign": {"agree": 2, "disagree": 0}, "on_each_pair's_order": {"agree": 1, "disagree": 0}, "mean_difference": -0.01, "mean_absolute_difference_as_percent_of_the_mean_size": 0.1, "mean_absolute_difference_in_changes_between_members_as_percent_of_their_mean_size": 0.0}, "PBEsol against r²SCAN": {"on_each_member's_sign": {"agree": 2, "disagree": 0}, "on_each_pair's_order": {"agree": 1, "disagree": 0}, "mean_difference": -0.05, "mean_absolute_difference_as_percent_of_the_mean_size": 0.4, "mean_absolute_difference_in_changes_between_members_as_percent_of_their_mean_size": 0.2}, "RPBE against r²SCAN": {"on_each_member's_sign": {"agree": 2, "disagree": 0}, "on_each_pair's_order": {"agree": 1, "disagree": 0}, "mean_difference": 0.23, "mean_absolute_difference_as_percent_of_the_mean_size": 1.7, "mean_absolute_difference_in_changes_between_members_as_percent_of_their_mean_size": 0.1}}}]}